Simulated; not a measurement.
{"formula": "Ba6BiSe4", "space_group": "Cmcm", "property": "surface energy and work function", "of": {"face": "(0 0 1)", "termination": "half a plane of BaBi, with Ba at 2.03 Å beneath it as cut"}, "method": {"name": "r²SCAN+rVV10 on a slab", "program": "dft", "known_error": "In our r²SCAN tests on four faces of Fe and Ni, work functions were 0.25 to 1.0 eV too low, and Fe's mean surface energy matched measurement; other magnets' are untested."}, "notes": ["The slab was started in the crystal's magnetic order, and no other was tried at the face.", "The surface stress is rough: in our test on one face of a metal, it went from 0.8 to 1.9 N/m with the mesh and the thickness.", "The cut leaves half of one plane on each side, and a face that ends in a whole plane can have very different values.", "The slab is bare and stoichiometric. A learned potential (PET-OMat) chose its cut and starting positions, from which r²SCAN+rVV10 relaxed it. A reconstruction may have been missed, and no other thickness was tried.", "The values leave out spin–orbit coupling.", "The remaining notes are on the crystal's structure and ground state.", "r²SCAN+rVV10 can give a metal moments that are too large, or that the real one lacks, and can choose the wrong order."], "caution": "The crystal's structure or ground state is in some doubt; see the notes after the results.", "values": {"surface_energy_J_per_m2": 0.57, "work_function_eV": 2.66, "tensile_surface_stress_averaged_over_directions_N_per_m": 0.0, "outer_atoms_move_out_from_slab_middle_A": {"Ba": 0.07, "Bi": -0.65}}, "structure": {"cell": {"a": 4.77, "b": 15.32, "c": 23.694}, "sites": [["Ba", "4a", 0, 0, 0], ["Ba", "4c", 0, 0.1705, 0.25], ["Ba", "8f", 0, 0.2724, 0.5854], ["Ba", "8f", 0, 0.4559, 0.1643], ["Bi", "4c", 0, 0.8404, 0.25], ["Se", "8f", 0, 0.0926, 0.1227], ["Se", "8f", 0, 0.3621, 0.0412]], "relaxed_in": "r²SCAN+rVV10", "starting_structure": "a calculated one from the Alexandria database", "slab": {"atoms": 44, "thickness_A": 23.7, "surface_cell": {"a": 4.77, "b": 15.32, "gamma": 90.0}}}, "ground_state": {"method": "r²SCAN+rVV10", "program": "dft", "energy_above_hull_meV_per_atom": 32, "magnetic_order": "ferromagnetic", "kind_of_order_is_decided_in_this_method": false}, "notes_on_the_results": {"notes": ["The cut breaks 5.5 Ba–Bi (3.60 Å) and 2.7 Ba–Se (3.24 Å) bonds per nm², besides 2.7 Ba–Bi (4.27 Å) contacts, for the two new faces together.", "Another cut of this face gives 0.55 J/m², as the mean of its two sides.", "The remaining notes are on the crystal's structure and ground state.", "The magnetic order is undecided, since a rougher run with opposed spins, which are slight within the atomic spheres, ended near or below parallel spins and wasn't followed up.", "The ground state's bands, in r²SCAN+rVV10, touch or overlap only slightly, and that functional can close a real gap.", "Spin–orbit coupling takes the ground state's density of states at the Fermi level from 0.12 to 0.09 per eV per atom."]}, "run_times": {"this_property": ["The learned potential PET-OMat, first guess at the structure, which DFT may not use (22 atoms): 9 s on 4 vCPUs (Intel Xeon).", "The learned potential PET-OMat, screening and relaxations of candidate slabs, 4 runs: from 12 s (at most 96 atoms) to 4.0 min (at most 96 atoms, 13 faces) on 16 vCPUs, summing to 7.9 min.", "r²SCAN+rVV10 relaxation in a fixed cell, 3 runs (spin-polarised, cell with vacuum, 5 steps): from 83 s (22 atoms, 64 k-points) to 6.8 min (44 atoms, 24 k-points) on 16 vCPUs, summing to 12 min.", "r²SCAN+rVV10 relaxation in a fixed cell, 2 runs (110 atoms, 6 k-points, spin-polarised, cell with vacuum): 9.4 min (6 steps) and 9.7 min (11 steps) on 32 vCPUs (Intel Xeon).", "r²SCAN+rVV10 single point, 7 runs (spin-polarised): from 91 s (22 atoms, 342 k-points) to 12 min (22 atoms, 336 k-points) on 16 vCPUs, summing to 35 min.", "r²SCAN+rVV10 single point, 2 runs (110 atoms, 12 k-points, spin-polarised, cell with vacuum): 4.7 to 9.3 min each on 32 vCPUs (Intel Xeon).", "Together these used 32 vCPU-hours.", "These runs were for 5 cuts of its faces together."]}}